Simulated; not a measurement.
{"formula": "Sc2NbZn6", "space_group": "P6/mmm", "property": "orbital make-up of the electronic states", "method": {"name": "r²SCAN, with Löwdin's projections of the states", "program": "our DFT code", "known_error": "In our tests on 61 crystals, our DFT code and VASP agreed within 0.05 eV on a centre and 1 point on a share nine times in ten, but another choice of orbitals often changes a share by 10 to 60% of itself, and typically moves a centre by 0.1 eV, or by 0.3 for an early metal's d and 0.7 for a metal's p."}, "notes": ["Our DFT code projects the states on free atoms' orbitals, made orthogonal by Löwdin's method, and our own script averages over energy, so counts and shares are approximate.", "A shell's centre is the mean energy of the middle 80% of its filled states, over all its element's atoms, and its marks are the means around their 10% and 90% points. Its count includes its share of the bonds, so a formally empty shell has one too.", "In our tests against measurement (in arXiv:1505.05245 and arXiv:2007.11150), r²SCAN put the d states of Zn and Cd 1.6 to 3.2 eV too high.", "Energies are from the Fermi level, and states are counted down to −17 eV. A shell may have gaps between its marks, so its centre is a mean and needn't be a level. Weight in a distant band can pull a mark far out, and the centre too.", "Densities of states are of both spins, and are converged to about 5%, except beside narrow peaks and in dips. Those at the Fermi level are averaged over about 0.1 eV, so beside a steep edge they take in its tail.", "The rest of the states lies in shells that aren't named, such as most elements' outer s, or in no orbital, as between the atoms. Most metals' empty p shells aren't projected on, so their neighbours' counts and shares take in part of that weight.", "The d shell of Sc is wide enough to take in part of the neighbours' states, so its weight in the filled states and at the Fermi level can be too high."], "values": {"filled_shells": {"Sc 3d": {"electrons_per_atom": 2.2, "centre_eV": -1.78, "lower_mark_eV": -5.6, "upper_mark_eV": -0.3}, "Nb 4d": {"electrons_per_atom": 4.9, "centre_eV": -1.74, "lower_mark_eV": -5.3, "upper_mark_eV": -0.4}, "Zn 3d": {"electrons_per_atom": 9.9, "centre_eV": -7.36, "lower_mark_eV": -7.9, "upper_mark_eV": -6.8}}, "states_at_the_fermi_level_per_eV_per_atom": 0.51, "mean_states_per_eV_per_atom_in_ranges_from_the_fermi_level": {"−1.5 to 0 eV": 0.63, "−0.3 to 0 eV": 0.43, "0 to 0.3 eV": 0.58, "0 to 1.5 eV": 0.54}, "shares_at_the_fermi_level_percent": {"Sc 3d": 49, "Nb 4d": 21, "Zn 3d": 2, "the rest": 27}, "states_at_the_fermi_level_per_eV_per_atom_of_its_element": {"Sc 3d": 1.13, "Nb 4d": 0.98, "Zn 3d": 0.018}}, "structure": {"cell": {"a": 7.407, "c": 3.089}, "sites": [["Sc", "2c", "1/3", "2/3", 0], ["Nb", "1a", 0, 0, 0], ["Zn", "6k", 0.3298, 0, 0.5]], "relaxed_in": "r²SCAN", "starting_structure": "a calculated one from the Alexandria database"}, "ground_state": {"method": "r²SCAN", "program": "our DFT code", "energy_above_hull_meV_per_atom": 49, "magnetic_order": "none"}, "notes_on_the_results": {"notes": ["Within 1.5 eV of the Fermi level the density of states, per eV and atom and averaged over about 0.1 eV, is highest (0.93) at −0.80 eV. It stays above half of that from −1.73 to −0.43 eV, which reaches beyond those 1.5 eV. Within 1.5 eV of the Fermi level it is lowest (0.35) at +0.95 eV."]}, "run_times": {"this_property": ["Our DFT code, r²SCAN single point with density of states (9 atoms, 432 k-points, 2,100-point k-mesh for the density of states): 40 s on 4 vCPUs (AMD EPYC)."]}}